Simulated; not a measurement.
{"formula": "Ho4Rh7Ge6", "space_group": "Im-3m", "property": "Bader charges", "method": {"name": "r²SCAN, with Bader's analysis of the density", "program": "our DFT code", "known_error": "In our tests on ten compounds of lanthanides with 4f in the core, our DFT code's charge on the lanthanide was 0.03 to 0.08 e higher than VASP's, and no other element's differed by more."}, "notes": ["Sites are numbered by element in the order of the structure's list, and are given only where an element's atoms differ by 0.05 e or more.", "A Bader charge is not an oxidation state: in a salt it's usually smaller, and in an alloy it also counts how the atoms share the space.", "Our own script averages the atoms' charges, and gives any maximum of the density on a bond between two like atoms of a non-metal or metalloid to those atoms.", "Electrons between the atoms, as in an electride, count as an atom's unless the density has a maximum there.", "The remaining notes are on the crystal's structure and ground state.", "Ho is calculated as trivalent, with its 4f electrons held in the core, so their moment and levels are left out. Its PAW file is pslibrary's, regenerated with an added f projector that was set by agreement with VASP."], "values": {"mean_charges_e": {"Ho": 1.68, "Rh": -0.75, "Ge": -0.25}, "charges_of_unlike_sites_e": {"Rh1": -0.6, "Rh2": -0.78}, "mean_basin_volumes_Å3": {"Ho": 14.5, "Rh": 18.2, "Ge": 17.0}}, "structure": {"cell": {"a": 8.318}, "sites": [["Ho", "8c", 0.25, 0.25, 0.25], ["Rh", "2a", 0, 0, 0], ["Rh", "12d", 0.25, 0, 0.5], ["Ge", "12e", 0.3217, 0, 0]], "relaxed_in": "r²SCAN", "starting_structure": "a calculated one from the Open Quantum Materials Database"}, "ground_state": {"method": "r²SCAN", "program": "our DFT code", "energy_above_hull_meV_per_atom": 0, "magnetic_order_without_4f_moments": "none"}, "run_times": {"this_property": ["Our DFT code, r²SCAN single point with Bader charges (17 atoms, 7×7×7 k-mesh): 43 s on 4 vCPUs (AMD EPYC)."]}}